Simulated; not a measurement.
{"formula": "Fr2NaAsBr6", "space_group": "Fm-3m", "property": "relaxed structure and formation energy", "method": {"name": "r²SCAN+rVV10", "program": "dft", "known_error": "On compounds with a large volume per atom in our tests, it missed measured formation enthalpies by 0.06 eV per atom and volumes by 1.7% on average."}, "notes": ["A learned potential took the relaxation's first steps, and DFT finished it. No distortion of lower symmetry was looked for, except any that an order of spins or orbitals brings, so the crystal may be unstable against one.", "The values with spin–orbit coupling rest on a further run, with no atom moved. All the others leave it out.", "The hull is built from a list of measured and predicted phases of these elements, in the same method. Most of those were relaxed by a learned potential and then loosely by DFT, which in a few left the potential's cell as it was.", "Our list of phases has no other structure of this formula, so none was compared.", "Nearly all the compounds of Fr from which the hull is built are copies of like elements' compounds, so a missing competing phase is likelier than usual.", "Francium has no stable isotope, so this crystal is radioactive.", "The gap of a halide in r²SCAN+rVV10 is typically 25 to 35% too narrow, by our tests."], "values": {"formation_energy_eV_per_atom": -1.391, "energy_above_hull_meV_per_atom": 20, "band_gap_eV": 2.71, "gap_is_direct": false, "least_direct_gap_eV": 2.94, "density_g_per_cm3": 5.03, "volume_Å3_per_atom": 33.76, "magnetic_order": "none", "formation_energy_with_spin_orbit_eV_per_atom": -1.387, "band_gap_with_spin_orbit_eV": 2.67, "least_direct_gap_with_spin_orbit_eV": 2.87, "dimensions_of_bonding": 3, "is_polar": false, "nearest_neighbours_Å": {"As–Br": 2.65, "Na–Br": 2.88, "Fr–Br": 3.91}, "neighbours": {"Fr": "12 Br at 3.91 Å [FrBr₁₂ cuboctahedron]", "Na": "6 Br at 2.88 Å [NaBr₆ octahedron]", "As": "6 Br at 2.65 Å [AsBr₆ octahedron]", "Br": "1 As at 2.65 Å, 1 Na at 2.88 Å and 4 Fr at 3.91 Å"}, "lowest_mixture_of_other_formulas": [{"formula": "Fr3As2Br9", "space_group": "P-3m1", "share_of_atoms": 0.7, "formation_energy_eV_per_atom": -1.217, "structure_is_by_analogy": true}, {"formula": "NaBr", "space_group": "Fm-3m", "share_of_atoms": 0.2, "formation_energy_eV_per_atom": -1.8, "structure_is_from": "the Materials Project"}, {"formula": "FrBr", "space_group": "Pm-3m", "share_of_atoms": 0.1, "formation_energy_eV_per_atom": -1.992, "structure_is_by_analogy": true}], "energy_above_that_mixture_meV_per_atom": 20}, "structure": {"cell": {"a": 11.053}, "sites": [["Fr", "8c", 0.25, 0.25, 0.25], ["Na", "4a", 0, 0, 0], ["As", "4b", 0.5, 0.5, 0.5], ["Br", "24e", 0.2605, 0, 0]], "relaxed_in": "r²SCAN+rVV10", "before_relaxation": {"source": "a guess, made by putting other elements into another crystal's structure, with its cell estimated from like compounds, by learned potentials and a fit to DFT's volumes", "space_group": "Fm-3m", "cell": {"a": 11.214}, "sites": [["Fr", "8c", 0.25, 0.25, 0.25], ["Na", "4a", 0, 0, 0], ["As", "4b", 0.5, 0.5, 0.5], ["Br", "24e", 0.2611, 0, 0]]}}, "notes_on_the_results": {"notes": ["Through its 6 Br, Na shares corners with 6 As. Through its 6 Br, As shares corners with 6 Na. That count leaves out Fr.", "The formation energy is relative to bcc Fr (a calculated form, as the solid has never been made), bcc Na, grey As and solid Br₂.", "The relaxed crystal is itself among the listed phases, one built by analogy with a form of Cs₂NaAsBr₆.", "No moments survive from a start with parallel spins.", "The band gap is indirect, from W to L. The least direct gap lies at L."]}, "run_times": {"relaxation_and_ground_state": ["The learned potential PET-MAD, first guess at the structure, which DFT may not use (10 atoms): 8 s on 4 vCPUs (AMD EPYC).", "r²SCAN+rVV10 single point, 3 runs (10 atoms): from 19 s (16 k-points) to 52 s (3×3×3 k-mesh, spin-polarised) on 4 vCPUs (Intel Xeon), summing to 1.7 min.", "r²SCAN+rVV10 relaxation (10 atoms, 3×3×3 k-mesh, 4 steps): 66 s on 4 vCPUs (Intel Xeon).", "r²SCAN+rVV10 single point with band energies, 2 runs (10 atoms, 3×3×3 k-mesh): 29 s (bands at 13 k-points) and 47 s (bands at 22 k-points) on 4 vCPUs (Intel Xeon).", "r²SCAN+rVV10+SOC single point with band energies (10 atoms, 16 k-points, bands at 9 k-points): 31 s on 16 vCPUs (Intel Xeon).", "Together these used 25 vCPU-minutes."]}}